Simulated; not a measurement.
{"material": "amorphous Sc₀.₈Hf₀.₂O₁.₆ on 4H-SiC", "family": "amorphous insulators on GaN and silicon carbide", "design": {"channel": "4H-SiC", "host": "Sc", "guest": "Hf", "share": 0.2, "nitrogen": 0}, "what": "one periodic stack of partly crystallised Sc₀.₈Hf₀.₂O₁.₆ and 4H-SiC(0001), with two interfaces", "formula": "Hf8Sc32C120H24O76Si120", "method": "Quenched from the melt with the learned potential PET-MAD, and partly relaxed in r²SCAN with the channel's inner planes held. The barriers use this stack's line-up, HSE06 edges for the channel, and dielectric-dependent PBE0 edges for the vibrating glass. The channel is two mirrored halves, whose backs are capped with hydrogen and face each other across a gap.", "check_against_measurements": {"summary": "Barriers for holes were compared with 18 photoemission values from three groups, mostly of simple oxides on GaN. A change of insulator within one group's values was 0.63 eV off, against 1.03 eV for predicting no change, but among the metal oxides alone it was hardly better than predicting no change. Barriers for electrons failed the same check (1.6 eV off, no better than no change), and oxynitrides, the interface's own dipole and the other properties are unchecked.", "properties": {"barrier for holes": {"bar": "missed, with an error in a change of 0.63 eV, where 0.5 was allowed and predicting no change gives 1.03", "least_change_taken_as_resolved": "0.65 eV"}}, "failed": {"barrier for electrons": "an error in a change of 1.63 eV, against a bar of 0.50 and 1.60 for predicting no change"}}, "known_limit": "Against 12 measured cases on GaN and SiC, ten of this method's conduction edges were within about 0.8 eV, as often high as low. MgO's was about 3 eV too low, and that of an oxide of Al and Ti 1.5 eV too high. So a change in the barrier for electrons between insulators was no better than predicting none.", "caveats": ["By our own rule, a cell is partly crystallised if its cations' strongest Bragg peak is over half a perfect crystal's. Glassy ones have 0.15 to 0.4 of it, and some lie between.", "The hybrid's gaps of these glasses can miss those of real films by about 2 eV either way. Silica's is 9.9 eV against a measured 8.9 (Afanas'ev and Stesmans, 2000), and MgO's barriers on GaN are 2.3 eV for holes and 0.1 for electrons, against a measured 1.2 and 2.8 (Supardan and colleagues, 2019)."], "quench_ps": 13.8, "partly_crystallised": true, "strongest_bragg_peak_of_the_cations": 0.566, "barriers_ev": {"electrons": 0.46, "holes": 2.376}, "r2scan_gap_at_one_k_point_ev": 1.422, "largest_force_left_ev_angstrom": 0.034, "structure_from_learned_potential": {"lattice_angstrom": [[9.228, 5.328, 0.0], [-9.228, 5.328, 0.0], [0.0, 0.0, 46.266]], "sites_fractional": [["Si", 0.0006, 0.5019, 0.5918], ["Si", 0.1664, 0.8338, 0.5931], ["Si", 0.999, 0.0026, 0.593], ["Si", 0.1684, 0.3375, 0.5916], ["Si", 0.3312, 0.6677, 0.5922], ["Si", 0.3299, 0.167, 0.5933], ["Si", 0.4998, 0.5025, 0.5914], ["Si", 0.6654, 0.8348, 0.5925], ["Si", 0.4996, 0.0027, 0.593], ["Si", 0.6649, 0.334, 0.5914], ["Si", 0.8324, 0.6702, 0.5918], ["Si", 0.8328, 0.1698, 0.5922], ["C", 0.166, 0.6679, 0.5784], ["C", 0.3326, 0.0016, 0.5795], ["C", 0.1653, 0.1676, 0.5789], ["C", 0.3345, 0.5037, 0.5783], ["C", 0.4987, 0.8351, 0.5793], ["C", 0.4975, 0.3335, 0.5789], ["C", 0.6662, 0.6693, 0.5782], ["C", 0.8325, 0.0018, 0.5792], ["C", 0.6657, 0.1679, 0.5785], ["C", 0.8328, 0.5021, 0.579], ["C", 0.0004, 0.8362, 0.5794], ["C", 0.9996, 0.335, 0.5785], ["Si", 0.1666, 0.6669, 0.5379], ["Si", 0.3332, 0.0003, 0.5384], ["Si", 0.1664, 0.1664, 0.5381], ["Si", 0.3336, 0.5008, 0.5377], ["Si", 0.4996, 0.8337, 0.5382], ["Si", 0.4991, 0.3329, 0.538], ["Si", 0.6666, 0.6673, 0.5377], ["Si", 0.8333, 0.0003, 0.5382], ["Si", 0.6663, 0.1667, 0.5378], ["Si", 0.8333, 0.5004, 0.5379], ["Si", 0.0003, 0.8341, 0.5382], ["Si", 0.9998, 0.3335, 0.5378], ["C", 0.1667, 0.5, 0.5244], ["C", 0.3333, 0.8333, 0.5244], ["C", 0.1667, 1.0, 0.5244], ["C", 0.3333, 0.3333, 0.5244], ["C", 0.5, 0.6667, 0.5244], ["C", 0.5, 0.1667, 0.5244], ["C", 0.6667, 0.5, 0.5244], ["C", 0.8333, 0.8333, 0.5244], ["C", 0.6667, 1.0, 0.5244], ["C", 0.8333, 0.3333, 0.5244], ["C", 0.0, 0.6667, 0.5244], ["C", 0.0, 0.1667, 0.5244], ["Si", 0.1667, 0.5, 0.4835], ["Si", 0.3333, 0.8333, 0.4835], ["Si", 0.1667, 1.0, 0.4835], ["Si", 0.3333, 0.3333, 0.4835], ["Si", 0.5, 0.6667, 0.4835], ["Si", 0.5, 0.1667, 0.4835], ["Si", 0.6667, 0.5, 0.4835], ["Si", 0.8333, 0.8333, 0.4835], ["Si", 0.6667, 1.0, 0.4835], ["Si", 0.8333, 0.3333, 0.4835], ["Si", 0.0, 0.6667, 0.4835], ["Si", 0.0, 0.1667, 0.4835], ["C", 0.1667, 0.6667, 0.4698], ["C", 0.3333, 0.0, 0.4698], ["C", 0.1667, 0.1667, 0.4698], ["C", 0.3333, 0.5, 0.4698], ["C", 0.5, 0.8333, 0.4698], ["C", 0.5, 0.3333, 0.4698], ["C", 0.6667, 0.6667, 0.4698], ["C", 0.8333, 0.0, 0.4698], ["C", 0.6667, 0.1667, 0.4698], ["C", 0.8333, 0.5, 0.4698], ["C", 0.0, 0.8333, 0.4698], ["C", 0.0, 0.3333, 0.4698], ["Si", 0.1667, 0.6667, 0.429], ["Si", 0.3333, 0.0, 0.429], ["Si", 0.1667, 0.1667, 0.429], ["Si", 0.3333, 0.5, 0.429], ["Si", 0.5, 0.8333, 0.429], ["Si", 0.5, 0.3333, 0.429], ["Si", 0.6667, 0.6667, 0.429], ["Si", 0.8333, 0.0, 0.429], ["Si", 0.6667, 0.1667, 0.429], ["Si", 0.8333, 0.5, 0.429], ["Si", 0.0, 0.8333, 0.429], ["Si", 0.0, 0.3333, 0.429], ["C", 1.0, 0.5, 0.4156], ["C", 0.1667, 0.8333, 0.4156], ["C", 0.0, 0.0, 0.4156], ["C", 0.1667, 0.3333, 0.4156], ["C", 0.3333, 0.6667, 0.4156], ["C", 0.3333, 0.1667, 0.4156], ["C", 0.5, 0.5, 0.4156], ["C", 0.6667, 0.8333, 0.4156], ["C", 0.5, 1.0, 0.4156], ["C", 0.6667, 0.3333, 0.4156], ["C", 0.8333, 0.6667, 0.4156], ["C", 0.8333, 0.1667, 0.4156], ["Si", 1.0, 0.5, 0.3746], ["Si", 0.1667, 0.8333, 0.3746], ["Si", 0.0, 0.0, 0.3746], ["Si", 0.1667, 0.3333, 0.3746], ["Si", 0.3333, 0.6667, 0.3746], ["Si", 0.3333, 0.1667, 0.3746], ["Si", 0.5, 0.5, 0.3746], ["Si", 0.6667, 0.8333, 0.3746], ["Si", 0.5, 1.0, 0.3746], ["Si", 0.6667, 0.3333, 0.3746], ["Si", 0.8333, 0.6667, 0.3746], ["Si", 0.8333, 0.1667, 0.3746], ["C", 0.1667, 0.6667, 0.361], ["C", 0.3333, 0.0, 0.361], ["C", 0.1667, 0.1667, 0.361], ["C", 0.3333, 0.5, 0.361], ["C", 0.5, 0.8333, 0.361], ["C", 0.5, 0.3333, 0.361], ["C", 0.6667, 0.6667, 0.361], ["C", 0.8333, 0.0, 0.361], ["C", 0.6667, 0.1667, 0.361], ["C", 0.8333, 0.5, 0.361], ["C", 0.0, 0.8333, 0.361], ["C", 0.0, 0.3333, 0.361], ["H", 0.1667, 0.6667, 0.3379], ["H", 0.3333, 0.0, 0.3379], ["H", 0.1667, 0.1667, 0.3379], ["H", 0.3333, 0.5, 0.3379], ["H", 0.5, 0.8333, 0.3379], ["H", 0.5, 0.3333, 0.3379], ["H", 0.6667, 0.6667, 0.3379], ["H", 0.8333, 0.0, 0.3379], ["H", 0.6667, 0.1667, 0.3379], ["H", 0.8333, 0.5, 0.3379], ["H", 0.0, 0.8333, 0.3379], ["H", 0.0, 0.3333, 0.3379], ["Si", 0.9999, 0.5034, 0.9984], ["Si", 0.1673, 0.839, 0.9979], ["Si", 0.0007, 0.0024, 0.9998], ["Si", 0.1675, 0.338, 0.0003], ["Si", 0.3346, 0.6703, 0.0001], ["Si", 0.3345, 0.1721, 0.9988], ["Si", 0.5008, 0.5055, 0.9991], ["Si", 0.6706, 0.8383, 0.999], ["Si", 0.4981, 0.0016, 0.9999], ["Si", 0.6637, 0.3369, 0.9982], ["Si", 0.8353, 0.6697, 0.9983], ["Si", 0.8334, 0.1704, 0.9992], ["C", 0.1666, 0.6708, 0.0121], ["C", 0.3325, 0.0038, 0.0128], ["C", 0.1683, 0.1708, 0.0131], ["C", 0.3335, 0.5038, 0.0135], ["C", 0.5014, 0.8362, 0.0133], ["C", 0.4998, 0.3371, 0.013], ["C", 0.6689, 0.6707, 0.0126], ["C", 0.8345, 0.0046, 0.0133], ["C", 0.6659, 0.1697, 0.0123], ["C", 0.8327, 0.5011, 0.0125], ["C", 0.0015, 0.836, 0.013], ["C", 0.9997, 0.3371, 0.0132], ["Si", 0.1662, 0.6674, 0.0538], ["Si", 0.3327, 0.0005, 0.0539], ["Si", 0.1672, 0.1674, 0.0541], ["Si", 0.3334, 0.5006, 0.0543], ["Si", 0.5004, 0.8337, 0.0542], ["Si", 0.5001, 0.3339, 0.0539], ["Si", 0.6673, 0.6674, 0.0537], ["Si", 0.8334, 0.0007, 0.0541], ["Si", 0.6666, 0.1674, 0.0538], ["Si", 0.8331, 0.5, 0.0537], ["Si", 0.0003, 0.8335, 0.0539], ["Si", 0.9997, 0.334, 0.0541], ["C", 0.1667, 0.5, 0.0679], ["C", 0.3333, 0.8333, 0.0679], ["C", 0.1667, 1.0, 0.0679], ["C", 0.3333, 0.3333, 0.0679], ["C", 0.5, 0.6667, 0.0679], ["C", 0.5, 0.1667, 0.0679], ["C", 0.6667, 0.5, 0.0679], ["C", 0.8333, 0.8333, 0.0679], ["C", 0.6667, 1.0, 0.0679], ["C", 0.8333, 0.3333, 0.0679], ["C", 0.0, 0.6667, 0.0679], ["C", 0.0, 0.1667, 0.0679], ["Si", 0.1667, 0.5, 0.1088], ["Si", 0.3333, 0.8333, 0.1088], ["Si", 0.1667, 1.0, 0.1088], ["Si", 0.3333, 0.3333, 0.1088], ["Si", 0.5, 0.6667, 0.1088], ["Si", 0.5, 0.1667, 0.1088], ["Si", 0.6667, 0.5, 0.1088], ["Si", 0.8333, 0.8333, 0.1088], ["Si", 0.6667, 1.0, 0.1088], ["Si", 0.8333, 0.3333, 0.1088], ["Si", 0.0, 0.6667, 0.1088], ["Si", 0.0, 0.1667, 0.1088], ["C", 0.1667, 0.6667, 0.1225], ["C", 0.3333, 0.0, 0.1225], ["C", 0.1667, 0.1667, 0.1225], ["C", 0.3333, 0.5, 0.1225], ["C", 0.5, 0.8333, 0.1225], ["C", 0.5, 0.3333, 0.1225], ["C", 0.6667, 0.6667, 0.1225], ["C", 0.8333, 0.0, 0.1225], ["C", 0.6667, 0.1667, 0.1225], ["C", 0.8333, 0.5, 0.1225], ["C", 0.0, 0.8333, 0.1225], ["C", 0.0, 0.3333, 0.1225], ["Si", 0.1667, 0.6667, 0.1633], ["Si", 0.3333, 0.0, 0.1633], ["Si", 0.1667, 0.1667, 0.1633], ["Si", 0.3333, 0.5, 0.1633], ["Si", 0.5, 0.8333, 0.1633], ["Si", 0.5, 0.3333, 0.1633], ["Si", 0.6667, 0.6667, 0.1633], ["Si", 0.8333, 0.0, 0.1633], ["Si", 0.6667, 0.1667, 0.1633], ["Si", 0.8333, 0.5, 0.1633], ["Si", 0.0, 0.8333, 0.1633], ["Si", 0.0, 0.3333, 0.1633], ["C", 1.0, 0.5, 0.1768], ["C", 0.1667, 0.8333, 0.1768], ["C", 0.0, 0.0, 0.1768], ["C", 0.1667, 0.3333, 0.1768], ["C", 0.3333, 0.6667, 0.1768], ["C", 0.3333, 0.1667, 0.1768], ["C", 0.5, 0.5, 0.1768], ["C", 0.6667, 0.8333, 0.1768], ["C", 0.5, 1.0, 0.1768], ["C", 0.6667, 0.3333, 0.1768], ["C", 0.8333, 0.6667, 0.1768], ["C", 0.8333, 0.1667, 0.1768], ["Si", 1.0, 0.5, 0.2177], ["Si", 0.1667, 0.8333, 0.2177], ["Si", 0.0, 0.0, 0.2177], ["Si", 0.1667, 0.3333, 0.2177], ["Si", 0.3333, 0.6667, 0.2177], ["Si", 0.3333, 0.1667, 0.2177], ["Si", 0.5, 0.5, 0.2177], ["Si", 0.6667, 0.8333, 0.2177], ["Si", 0.5, 1.0, 0.2177], ["Si", 0.6667, 0.3333, 0.2177], ["Si", 0.8333, 0.6667, 0.2177], ["Si", 0.8333, 0.1667, 0.2177], ["C", 0.1667, 0.6667, 0.2313], ["C", 0.3333, 0.0, 0.2313], ["C", 0.1667, 0.1667, 0.2313], ["C", 0.3333, 0.5, 0.2313], ["C", 0.5, 0.8333, 0.2313], ["C", 0.5, 0.3333, 0.2313], ["C", 0.6667, 0.6667, 0.2313], ["C", 0.8333, 0.0, 0.2313], ["C", 0.6667, 0.1667, 0.2313], ["C", 0.8333, 0.5, 0.2313], ["C", 0.0, 0.8333, 0.2313], ["C", 0.0, 0.3333, 0.2313], ["H", 0.1667, 0.6667, 0.2544], ["H", 0.3333, 0.0, 0.2544], ["H", 0.1667, 0.1667, 0.2544], ["H", 0.3333, 0.5, 0.2544], ["H", 0.5, 0.8333, 0.2544], ["H", 0.5, 0.3333, 0.2544], ["H", 0.6667, 0.6667, 0.2544], ["H", 0.8333, 0.0, 0.2544], ["H", 0.6667, 0.1667, 0.2544], ["H", 0.8333, 0.5, 0.2544], ["H", 0.0, 0.8333, 0.2544], ["H", 0.0, 0.3333, 0.2544], ["Sc", 0.1782, 0.6861, 0.6548], ["Sc", 0.4766, 0.1533, 0.6561], ["Sc", 0.9032, 0.8291, 0.7633], ["O", 0.8276, 0.1753, 0.6275], ["Sc", 0.5111, 0.8327, 0.9422], ["O", 0.3202, 0.4708, 0.6865], ["Sc", 0.4196, 0.3599, 0.7112], ["Sc", 0.5742, 0.0329, 0.8206], ["Sc", 0.9728, 0.6109, 0.7075], ["O", 0.6551, 0.2133, 0.8417], ["O", 0.0018, 0.01, 0.9649], ["O", 0.0742, 0.5058, 0.6826], ["O", 0.179, 0.3444, 0.6263], ["O", 0.0571, 0.0894, 0.852], ["O", 0.2256, 0.9179, 0.8962], ["O", 0.1482, 0.6416, 0.9119], ["Sc", 0.8534, 0.841, 0.6586], ["O", 0.9424, 0.0143, 0.7876], ["O", 0.1497, 0.5119, 0.7418], ["O", 0.8643, 0.5089, 0.911], ["O", 0.3134, 0.4024, 0.9119], ["O", 0.8219, 0.6729, 0.6272], ["O", 0.3226, 0.1634, 0.629], ["O", 0.2631, 0.346, 0.7395], ["Sc", 0.1118, 0.1642, 0.7611], ["O", 0.107, 0.983, 0.7448], ["Sc", 0.7565, 0.0245, 0.7642], ["O", 0.6146, 0.048, 0.7373], ["Sc", 0.6081, 0.7074, 0.8141], ["O", 0.1472, 0.2933, 0.7972], ["O", 0.0003, 0.3293, 0.8472], ["O", 0.7779, 0.4045, 0.7823], ["O", 0.1617, 0.3412, 0.9645], ["Sc", 0.1431, 0.188, 0.6526], ["Sc", 0.6939, 0.5034, 0.7593], ["O", 0.7524, 0.223, 0.9018], ["Sc", 0.3434, 0.0189, 0.9372], ["O", 0.4588, 0.941, 0.8538], ["Sc", 0.4097, 0.8792, 0.7119], ["O", 0.8321, 0.1975, 0.7948], ["O", 0.85, 0.6711, 0.9636], ["Hf", 0.5669, 0.1323, 0.8846], ["O", 0.5329, 0.5601, 0.7354], ["Hf", 0.8931, 0.3438, 0.6592], ["O", 0.3245, 0.6631, 0.6282], ["O", 0.5512, 0.3205, 0.736], ["O", 0.7744, 0.8754, 0.7416], ["Hf", 0.674, 0.5023, 0.654], ["O", 0.6711, 0.8484, 0.9637], ["O", 0.0875, 0.1153, 0.9087], ["Hf", 0.3083, 0.7866, 0.8853], ["Hf", 0.1231, 0.3695, 0.7078], ["Hf", 0.3589, 0.5612, 0.756], ["O", 0.6398, 0.909, 0.8016], ["Sc", 0.4472, 0.6179, 0.6567], ["O", 0.7287, 0.669, 0.7872], ["Sc", 0.2048, 0.5006, 0.826], ["O", 0.9981, 0.0059, 0.629], ["O", 0.5195, 0.3389, 0.6759], ["O", 0.8415, 0.1826, 0.9631], ["O", 0.4175, 0.6917, 0.905], ["O", 0.5901, 0.4952, 0.9014], ["Hf", 0.9465, 0.3797, 0.7648], ["O", 0.6607, 0.3359, 0.627], ["Sc", 0.0703, 0.9609, 0.8849], ["Sc", 0.8169, 0.3386, 0.9389], ["O", 0.4504, 0.7505, 0.7368], ["Sc", 0.146, 0.2857, 0.8823], ["O", 0.4847, 0.8101, 0.6789], ["Sc", 0.6643, 0.9918, 0.6564], ["O", 0.6372, 0.6607, 0.8532], ["O", 0.2126, 0.171, 0.6918], ["O", 0.4929, 0.5038, 0.9643], ["Sc", 0.2214, 0.5106, 0.9343], ["O", 0.4547, 0.1945, 0.908], ["O", 0.6445, 0.6513, 0.6757], ["O", 0.3423, 0.1752, 0.9627], ["O", 0.8364, 0.4994, 0.6741], ["O", 0.8584, 0.39, 0.7254], ["O", 0.0006, 0.5045, 0.9623], ["O", 0.3004, 0.4305, 0.8543], ["O", 0.773, 0.9355, 0.6823], ["Sc", 0.1673, 0.9684, 0.7046], ["O", 0.5081, 0.5107, 0.6269], ["Sc", 0.7736, 0.5983, 0.8809], ["O", 0.6568, 0.335, 0.9623], ["Sc", 0.9942, 0.6911, 0.9357], ["O", 0.4063, 0.0551, 0.6952], ["O", 0.9991, 0.243, 0.675], ["Sc", 0.4703, 0.3649, 0.9345], ["O", 0.4776, 0.9548, 0.9108], ["O", 0.1722, 0.8473, 0.9617], ["O", 0.167, 0.8206, 0.628], ["O", 0.5073, 0.0127, 0.6285], ["O", 0.047, 0.496, 0.7993], ["Hf", 0.984, 0.1616, 0.8208], ["Sc", 0.4607, 0.5525, 0.8825], ["O", 0.3393, 0.6726, 0.964], ["Sc", 0.6479, 0.2251, 0.7172], ["O", 0.1958, 0.6348, 0.8554], ["Sc", 0.0076, 0.1648, 0.943], ["O", 0.9858, 0.8205, 0.6851], ["O", 0.1972, 0.7777, 0.6993], ["O", 0.921, 0.7773, 0.8993], ["O", 0.6655, 0.8379, 0.628], ["O", 0.3958, 0.5989, 0.7978], ["O", 0.6882, 0.1866, 0.6744], ["O", 0.9713, 0.2154, 0.7422], ["O", 0.8717, 0.524, 0.8535], ["Sc", 0.9998, 0.4866, 0.8831], ["O", 0.0431, 0.3541, 0.9102], ["Sc", 0.6288, 0.7671, 0.7121], ["Sc", 0.8449, 0.3866, 0.8236], ["O", 0.8766, 0.6548, 0.74], ["O", 0.4851, 0.99, 0.9642], ["O", 0.0056, 0.5019, 0.6274]]}, "structure_after_r2scan": {"lattice_angstrom": [[9.228, 5.328, 0.0], [-9.228, 5.328, 0.0], [0.0, 0.0, 46.266]], "sites_fractional": [["Si", 0.0001, 0.4984, 0.5919], ["Si", 0.1661, 0.831, 0.5935], ["Si", 0.9988, 0.999, 0.5931], ["Si", 0.1682, 0.3348, 0.5921], ["Si", 0.3314, 0.6648, 0.5925], ["Si", 0.3307, 0.1642, 0.5935], ["Si", 0.5001, 0.4988, 0.5917], ["Si", 0.6653, 0.8308, 0.5926], ["Si", 0.4999, 0.9991, 0.5933], ["Si", 0.6647, 0.33, 0.5914], ["Si", 0.8325, 0.6667, 0.5919], ["Si", 0.8329, 0.1662, 0.5921], ["C", 0.166, 0.6653, 0.5789], ["C", 0.3327, 0.9988, 0.5799], ["C", 0.1655, 0.1652, 0.5794], ["C", 0.3345, 0.5008, 0.5787], ["C", 0.4988, 0.8321, 0.5796], ["C", 0.4977, 0.3307, 0.5791], ["C", 0.6662, 0.6659, 0.5784], ["C", 0.8324, 0.9985, 0.5794], ["C", 0.6658, 0.1648, 0.5787], ["C", 0.8326, 0.4989, 0.5792], ["C", 0.0004, 0.8332, 0.5796], ["C", 0.9997, 0.3323, 0.5787], ["Si", 0.1667, 0.6665, 0.538], ["Si", 0.3332, 0.9998, 0.5385], ["Si", 0.1664, 0.166, 0.5382], ["Si", 0.3336, 0.5004, 0.5379], ["Si", 0.4996, 0.8331, 0.5383], ["Si", 0.4991, 0.3325, 0.538], ["Si", 0.6665, 0.6667, 0.5378], ["Si", 0.8332, 0.9996, 0.5382], ["Si", 0.6663, 0.1661, 0.5379], ["Si", 0.8332, 0.4998, 0.538], ["Si", 0.0003, 0.8335, 0.5383], ["Si", 0.9999, 0.333, 0.5379], ["C", 0.1667, 0.5, 0.5244], ["C", 0.3333, 0.8333, 0.5244], ["C", 0.1667, 1.0, 0.5244], ["C", 0.3333, 0.3333, 0.5244], ["C", 0.5, 0.6667, 0.5244], ["C", 0.5, 0.1667, 0.5244], ["C", 0.6667, 0.5, 0.5244], ["C", 0.8333, 0.8333, 0.5244], ["C", 0.6667, 1.0, 0.5244], ["C", 0.8333, 0.3333, 0.5244], ["C", 0.0, 0.6667, 0.5244], ["C", 0.0, 0.1667, 0.5244], ["Si", 0.1667, 0.5, 0.4835], ["Si", 0.3333, 0.8333, 0.4835], ["Si", 0.1667, 1.0, 0.4835], ["Si", 0.3333, 0.3333, 0.4835], ["Si", 0.5, 0.6667, 0.4835], ["Si", 0.5, 0.1667, 0.4835], ["Si", 0.6667, 0.5, 0.4835], ["Si", 0.8333, 0.8333, 0.4835], ["Si", 0.6667, 1.0, 0.4835], ["Si", 0.8333, 0.3333, 0.4835], ["Si", 0.0, 0.6667, 0.4835], ["Si", 0.0, 0.1667, 0.4835], ["C", 0.1667, 0.6667, 0.4698], ["C", 0.3333, 0.0, 0.4698], ["C", 0.1667, 0.1667, 0.4698], ["C", 0.3333, 0.5, 0.4698], ["C", 0.5, 0.8333, 0.4698], ["C", 0.5, 0.3333, 0.4698], ["C", 0.6667, 0.6667, 0.4698], ["C", 0.8333, 0.0, 0.4698], ["C", 0.6667, 0.1667, 0.4698], ["C", 0.8333, 0.5, 0.4698], ["C", 0.0, 0.8333, 0.4698], ["C", 0.0, 0.3333, 0.4698], ["Si", 0.1667, 0.6667, 0.429], ["Si", 0.3333, 0.0, 0.429], ["Si", 0.1667, 0.1667, 0.429], ["Si", 0.3333, 0.5, 0.429], ["Si", 0.5, 0.8333, 0.429], ["Si", 0.5, 0.3333, 0.429], ["Si", 0.6667, 0.6667, 0.429], ["Si", 0.8333, 0.0, 0.429], ["Si", 0.6667, 0.1667, 0.429], ["Si", 0.8333, 0.5, 0.429], ["Si", 0.0, 0.8333, 0.429], ["Si", 0.0, 0.3333, 0.429], ["C", 1.0, 0.5, 0.4156], ["C", 0.1667, 0.8333, 0.4156], ["C", 0.0, 0.0, 0.4156], ["C", 0.1667, 0.3333, 0.4156], ["C", 0.3333, 0.6667, 0.4156], ["C", 0.3333, 0.1667, 0.4156], ["C", 0.5, 0.5, 0.4156], ["C", 0.6667, 0.8333, 0.4156], ["C", 0.5, 1.0, 0.4156], ["C", 0.6667, 0.3333, 0.4156], ["C", 0.8333, 0.6667, 0.4156], ["C", 0.8333, 0.1667, 0.4156], ["Si", 1.0, 0.5, 0.3746], ["Si", 0.1667, 0.8333, 0.3746], ["Si", 0.0, 0.0, 0.3746], ["Si", 0.1667, 0.3333, 0.3746], ["Si", 0.3333, 0.6667, 0.3746], ["Si", 0.3333, 0.1667, 0.3746], ["Si", 0.5, 0.5, 0.3746], ["Si", 0.6667, 0.8333, 0.3746], ["Si", 0.5, 1.0, 0.3746], ["Si", 0.6667, 0.3333, 0.3746], ["Si", 0.8333, 0.6667, 0.3746], ["Si", 0.8333, 0.1667, 0.3746], ["C", 0.1667, 0.6667, 0.361], ["C", 0.3333, 0.0, 0.361], ["C", 0.1667, 0.1667, 0.361], ["C", 0.3333, 0.5, 0.361], ["C", 0.5, 0.8333, 0.361], ["C", 0.5, 0.3333, 0.361], ["C", 0.6667, 0.6667, 0.361], ["C", 0.8333, 0.0, 0.361], ["C", 0.6667, 0.1667, 0.361], ["C", 0.8333, 0.5, 0.361], ["C", 0.0, 0.8333, 0.361], ["C", 0.0, 0.3333, 0.361], ["H", 0.1667, 0.6667, 0.3379], ["H", 0.3333, 0.0, 0.3379], ["H", 0.1667, 0.1667, 0.3379], ["H", 0.3333, 0.5, 0.3379], ["H", 0.5, 0.8333, 0.3379], ["H", 0.5, 0.3333, 0.3379], ["H", 0.6667, 0.6667, 0.3379], ["H", 0.8333, 0.0, 0.3379], ["H", 0.6667, 0.1667, 0.3379], ["H", 0.8333, 0.5, 0.3379], ["H", 0.0, 0.8333, 0.3379], ["H", 0.0, 0.3333, 0.3379], ["Si", 0.9983, 0.4997, 0.9993], ["Si", 0.1668, 0.8355, 0.9985], ["Si", 0.0005, 0.0001, 0.0005], ["Si", 0.1671, 0.3346, 0.0007], ["Si", 0.3335, 0.6663, 0.0005], ["Si", 0.3347, 0.1682, 0.9992], ["Si", 0.4997, 0.5017, 0.9995], ["Si", 0.6708, 0.8353, 0.9999], ["Si", 0.4983, 0.9982, 0.0004], ["Si", 0.6642, 0.3345, 0.9992], ["Si", 0.8353, 0.667, 0.9989], ["Si", 0.8346, 0.1674, 0.0], ["C", 0.1661, 0.6677, 0.0124], ["C", 0.3327, 0.0007, 0.013], ["C", 0.1687, 0.1682, 0.0133], ["C", 0.3332, 0.5007, 0.0138], ["C", 0.5008, 0.833, 0.0136], ["C", 0.4995, 0.3344, 0.0132], ["C", 0.6683, 0.6673, 0.0128], ["C", 0.8344, 0.0018, 0.0139], ["C", 0.6662, 0.167, 0.0125], ["C", 0.8322, 0.4989, 0.0132], ["C", 0.0012, 0.8338, 0.0132], ["C", 0.0002, 0.3346, 0.0136], ["Si", 0.1661, 0.6668, 0.0539], ["Si", 0.3326, 0.9999, 0.0541], ["Si", 0.1674, 0.167, 0.0542], ["Si", 0.3333, 0.5, 0.0544], ["Si", 0.5001, 0.8331, 0.0543], ["Si", 0.4999, 0.3335, 0.0541], ["Si", 0.6671, 0.6666, 0.0538], ["Si", 0.8334, 0.0002, 0.0544], ["Si", 0.6666, 0.1668, 0.054], ["Si", 0.8329, 0.4996, 0.054], ["Si", 0.0003, 0.8332, 0.054], ["Si", 0.9998, 0.3336, 0.0543], ["C", 0.1667, 0.5, 0.0679], ["C", 0.3333, 0.8333, 0.0679], ["C", 0.1667, 1.0, 0.0679], ["C", 0.3333, 0.3333, 0.0679], ["C", 0.5, 0.6667, 0.0679], ["C", 0.5, 0.1667, 0.0679], ["C", 0.6667, 0.5, 0.0679], ["C", 0.8333, 0.8333, 0.0679], ["C", 0.6667, 1.0, 0.0679], ["C", 0.8333, 0.3333, 0.0679], ["C", 0.0, 0.6667, 0.0679], ["C", 0.0, 0.1667, 0.0679], ["Si", 0.1667, 0.5, 0.1088], ["Si", 0.3333, 0.8333, 0.1088], ["Si", 0.1667, 1.0, 0.1088], ["Si", 0.3333, 0.3333, 0.1088], ["Si", 0.5, 0.6667, 0.1088], ["Si", 0.5, 0.1667, 0.1088], ["Si", 0.6667, 0.5, 0.1088], ["Si", 0.8333, 0.8333, 0.1088], ["Si", 0.6667, 1.0, 0.1088], ["Si", 0.8333, 0.3333, 0.1088], ["Si", 0.0, 0.6667, 0.1088], ["Si", 0.0, 0.1667, 0.1088], ["C", 0.1667, 0.6667, 0.1225], ["C", 0.3333, 0.0, 0.1225], ["C", 0.1667, 0.1667, 0.1225], ["C", 0.3333, 0.5, 0.1225], ["C", 0.5, 0.8333, 0.1225], ["C", 0.5, 0.3333, 0.1225], ["C", 0.6667, 0.6667, 0.1225], ["C", 0.8333, 0.0, 0.1225], ["C", 0.6667, 0.1667, 0.1225], ["C", 0.8333, 0.5, 0.1225], ["C", 0.0, 0.8333, 0.1225], ["C", 0.0, 0.3333, 0.1225], ["Si", 0.1667, 0.6667, 0.1633], ["Si", 0.3333, 0.0, 0.1633], ["Si", 0.1667, 0.1667, 0.1633], ["Si", 0.3333, 0.5, 0.1633], ["Si", 0.5, 0.8333, 0.1633], ["Si", 0.5, 0.3333, 0.1633], ["Si", 0.6667, 0.6667, 0.1633], ["Si", 0.8333, 0.0, 0.1633], ["Si", 0.6667, 0.1667, 0.1633], ["Si", 0.8333, 0.5, 0.1633], ["Si", 0.0, 0.8333, 0.1633], ["Si", 0.0, 0.3333, 0.1633], ["C", 1.0, 0.5, 0.1768], ["C", 0.1667, 0.8333, 0.1768], ["C", 0.0, 0.0, 0.1768], ["C", 0.1667, 0.3333, 0.1768], ["C", 0.3333, 0.6667, 0.1768], ["C", 0.3333, 0.1667, 0.1768], ["C", 0.5, 0.5, 0.1768], ["C", 0.6667, 0.8333, 0.1768], ["C", 0.5, 1.0, 0.1768], ["C", 0.6667, 0.3333, 0.1768], ["C", 0.8333, 0.6667, 0.1768], ["C", 0.8333, 0.1667, 0.1768], ["Si", 1.0, 0.5, 0.2177], ["Si", 0.1667, 0.8333, 0.2177], ["Si", 0.0, 0.0, 0.2177], ["Si", 0.1667, 0.3333, 0.2177], ["Si", 0.3333, 0.6667, 0.2177], ["Si", 0.3333, 0.1667, 0.2177], ["Si", 0.5, 0.5, 0.2177], ["Si", 0.6667, 0.8333, 0.2177], ["Si", 0.5, 1.0, 0.2177], ["Si", 0.6667, 0.3333, 0.2177], ["Si", 0.8333, 0.6667, 0.2177], ["Si", 0.8333, 0.1667, 0.2177], ["C", 0.1667, 0.6667, 0.2313], ["C", 0.3333, 0.0, 0.2313], ["C", 0.1667, 0.1667, 0.2313], ["C", 0.3333, 0.5, 0.2313], ["C", 0.5, 0.8333, 0.2313], ["C", 0.5, 0.3333, 0.2313], ["C", 0.6667, 0.6667, 0.2313], ["C", 0.8333, 0.0, 0.2313], ["C", 0.6667, 0.1667, 0.2313], ["C", 0.8333, 0.5, 0.2313], ["C", 0.0, 0.8333, 0.2313], ["C", 0.0, 0.3333, 0.2313], ["H", 0.1667, 0.6667, 0.2544], ["H", 0.3333, 0.0, 0.2544], ["H", 0.1667, 0.1667, 0.2544], ["H", 0.3333, 0.5, 0.2544], ["H", 0.5, 0.8333, 0.2544], ["H", 0.5, 0.3333, 0.2544], ["H", 0.6667, 0.6667, 0.2544], ["H", 0.8333, 0.0, 0.2544], ["H", 0.6667, 0.1667, 0.2544], ["H", 0.8333, 0.5, 0.2544], ["H", 0.0, 0.8333, 0.2544], ["H", 0.0, 0.3333, 0.2544], ["Sc", 0.1715, 0.6744, 0.6535], ["Sc", 0.4798, 0.1462, 0.6559], ["Sc", 0.9083, 0.8192, 0.7626], ["O", 0.8295, 0.1685, 0.6277], ["Sc", 0.513, 0.8236, 0.9431], ["O", 0.3289, 0.4695, 0.6873], ["Sc", 0.4277, 0.356, 0.7118], ["Sc", 0.5779, 0.0202, 0.821], ["Sc", 0.975, 0.6021, 0.7071], ["O", 0.6674, 0.1978, 0.8432], ["O", 0.0023, 0.009, 0.9657], ["O", 0.0748, 0.4949, 0.6832], ["O", 0.1774, 0.3411, 0.6271], ["O", 0.0596, 0.0725, 0.8519], ["O", 0.2328, 0.9096, 0.8956], ["O", 0.1554, 0.6324, 0.9128], ["Sc", 0.8558, 0.8326, 0.6581], ["O", 0.9489, 0.0019, 0.7871], ["O", 0.1524, 0.5009, 0.7417], ["O", 0.8689, 0.4924, 0.911], ["O", 0.3222, 0.387, 0.912], ["O", 0.8236, 0.6655, 0.6275], ["O", 0.3255, 0.1613, 0.6296], ["O", 0.2685, 0.3376, 0.7398], ["Sc", 0.119, 0.1542, 0.7609], ["O", 0.1152, 0.9736, 0.7447], ["Sc", 0.7618, 0.0159, 0.7639], ["O", 0.6185, 0.0421, 0.7383], ["Sc", 0.6157, 0.6959, 0.8137], ["O", 0.1579, 0.2756, 0.7983], ["O", 0.0094, 0.3138, 0.8475], ["O", 0.7855, 0.3966, 0.7841], ["O", 0.1613, 0.3352, 0.9648], ["Sc", 0.1483, 0.1818, 0.6518], ["Sc", 0.7045, 0.4917, 0.7597], ["O", 0.7557, 0.1953, 0.9046], ["Sc", 0.3448, 0.0095, 0.9377], ["O", 0.4651, 0.9275, 0.8544], ["Sc", 0.4096, 0.8681, 0.7114], ["O", 0.8403, 0.1873, 0.7949], ["O", 0.8512, 0.6664, 0.9642], ["Hf", 0.5756, 0.1174, 0.8858], ["O", 0.5382, 0.5541, 0.7355], ["Hf", 0.8957, 0.334, 0.659], ["O", 0.3253, 0.6595, 0.6288], ["O", 0.5496, 0.3092, 0.738], ["O", 0.7762, 0.8642, 0.7417], ["Hf", 0.6763, 0.4937, 0.6538], ["O", 0.6728, 0.8439, 0.9647], ["O", 0.0917, 0.101, 0.909], ["Hf", 0.3132, 0.7738, 0.8858], ["Hf", 0.1296, 0.3606, 0.7071], ["Hf", 0.364, 0.5536, 0.7555], ["O", 0.6524, 0.901, 0.8033], ["Sc", 0.4526, 0.6149, 0.6562], ["O", 0.7378, 0.6585, 0.7872], ["Sc", 0.2145, 0.4841, 0.826], ["O", 0.9985, 0.0004, 0.6293], ["O", 0.5312, 0.3304, 0.6778], ["O", 0.8456, 0.1786, 0.964], ["O", 0.4222, 0.6766, 0.906], ["O", 0.6011, 0.488, 0.9026], ["Hf", 0.9508, 0.3697, 0.7647], ["O", 0.6597, 0.3275, 0.6274], ["Sc", 0.0726, 0.9458, 0.885], ["Sc", 0.8142, 0.3272, 0.94], ["O", 0.4536, 0.7453, 0.7375], ["Sc", 0.1537, 0.2706, 0.8821], ["O", 0.4935, 0.8043, 0.6798], ["Sc", 0.6694, 0.9853, 0.6561], ["O", 0.6434, 0.6479, 0.8532], ["O", 0.2153, 0.1659, 0.6918], ["O", 0.489, 0.4958, 0.9645], ["Sc", 0.2384, 0.5011, 0.9339], ["O", 0.4711, 0.1867, 0.9096], ["O", 0.6475, 0.6424, 0.6761], ["O", 0.3452, 0.1677, 0.9632], ["O", 0.8391, 0.4913, 0.6741], ["O", 0.8526, 0.3811, 0.7269], ["O", 0.9922, 0.497, 0.9633], ["O", 0.3099, 0.4152, 0.8545], ["O", 0.7773, 0.9285, 0.6824], ["Sc", 0.1696, 0.9606, 0.7039], ["O", 0.5088, 0.5025, 0.6275], ["Sc", 0.7815, 0.5845, 0.8809], ["O", 0.6581, 0.3324, 0.9632], ["Sc", 0.9943, 0.6766, 0.9372], ["O", 0.4099, 0.0479, 0.6957], ["O", 0.001, 0.2326, 0.6754], ["Sc", 0.4826, 0.3575, 0.9359], ["O", 0.4776, 0.9393, 0.9114], ["O", 0.1715, 0.8405, 0.9622], ["O", 0.1658, 0.8181, 0.6287], ["O", 0.5085, 0.0058, 0.629], ["O", 0.0558, 0.4804, 0.7996], ["Hf", 0.9891, 0.1456, 0.8205], ["Sc", 0.4693, 0.54, 0.8828], ["O", 0.3394, 0.6653, 0.9645], ["Sc", 0.6438, 0.2144, 0.7171], ["O", 0.2053, 0.6173, 0.8562], ["Sc", 0.0086, 0.1585, 0.9425], ["O", 0.9838, 0.811, 0.686], ["O", 0.1985, 0.7684, 0.6985], ["O", 0.9267, 0.7621, 0.9002], ["O", 0.6644, 0.8283, 0.6284], ["O", 0.4028, 0.5858, 0.7974], ["O", 0.6923, 0.178, 0.6748], ["O", 0.976, 0.2057, 0.7428], ["O", 0.8818, 0.5096, 0.8541], ["Sc", 0.0115, 0.4764, 0.8837], ["O", 0.0559, 0.3454, 0.9099], ["Sc", 0.6314, 0.7599, 0.7116], ["Sc", 0.8548, 0.3719, 0.8241], ["O", 0.8878, 0.6455, 0.741], ["O", 0.4854, 0.9828, 0.9648], ["O", 0.0053, 0.4967, 0.6278]]}, "definitions": "The barrier for holes is the channel's valence edge less the insulator's, and that for electrons is the insulator's conduction edge less the channel's. By our own rule, the glass's valence edge passes over one filled level for every 20 anions, which in oxides usually puts it 0.2 to 0.7 eV under the highest, and with nitrogen can put it further. Its conduction edge passes over up to as many empty levels that are spread over fewer than ten atoms.", "run_times": ["r²SCAN and HSE06 on the channel's crystal (8 atoms): 8 s on 16 vCPUs (Intel Xeon).", "melt, quench and vibrations of the glass with PET-MAD, 6 runs (104 atoms): 899 to 1,171 s each on 4 vCPUs (Intel Xeon).", "r²SCAN relaxation of the glass in the DFT code, 6 runs (104 atoms): 169 to 584 s each on 16 vCPUs (AMD EPYC, Intel Xeon).", "levels of the glass in the DFT code, once with HSE06 and twice with dielectric-dependent PBE0, 6 runs (104 atoms): 291 to 599 s each on 16 vCPUs (AMD EPYC, Intel Xeon).", "melt and quench of the insulator on the channel with PET-MAD, 10 runs (284 atoms): 806 to 1,730 s each on 16 vCPUs (AMD EPYC, Intel Xeon).", "r²SCAN relaxation of the stack in the DFT code, 10 runs (380 atoms): 198 to 506 s each on 16 vCPUs (AMD EPYC, Intel Xeon)."]}